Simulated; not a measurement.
{"formula": "Ca2Au15Sn2", "space_group": "R-3m", "property": "electric field gradients and quadrupole couplings", "method": {"name": "r²SCAN", "program": "dft", "known_error": "These runs use's own PAW data, which differ from the ground state's."}, "notes": ["The gradients are for atoms at rest. Vzz is the tensor's principal value of largest size. A coupling is the size of eQVzz/h, for the isotope's tabulated quadrupole moment Q (Stone, IAEA, INDC(NDS)-0833, 2021). A site's number counts its element's sites in the structure's order.", "Spin–orbit coupling is left out, which can move the gradients at and beside Au and Sn. In our tests it moved some heavy elements' by next to nothing, and Bi's in Bi₂Se₃ by over half."], "caution": "Some of these results are doubtful; see the notes after them.", "values": {"sites": {"Ca": {"Vzz_1e21_V_per_m2": 1.96, "asymmetry": 0.0, "isotope": "43Ca", "quadrupole_coupling_size_MHz": 1.94, "highest_NQR_line_MHz": 0.415}, "Au1": {"Vzz_1e21_V_per_m2": -16.9, "asymmetry": 0.32, "Vzz_axis": "at right angles to c", "isotope": "197Au", "quadrupole_coupling_size_MHz": 223, "highest_NQR_line_MHz": 113}, "Au2": {"Vzz_1e21_V_per_m2": -22.9, "asymmetry": 0.42, "Vzz_axis": "at 32° to its shortest bond (to Au)", "isotope": "197Au", "quadrupole_coupling_size_MHz": 303, "highest_NQR_line_MHz": 156}, "Au3": {"Vzz_1e21_V_per_m2": -18.2, "asymmetry": 0.57, "Vzz_axis": "at right angles to c", "isotope": "197Au", "quadrupole_coupling_size_MHz": 241, "highest_NQR_line_MHz": 127}, "Sn": {"Vzz_1e21_V_per_m2": -15.9, "asymmetry": 0.0}}}, "structure": {"cell": {"a": 9.775, "c": 13.93}, "sites": [["Ca", "6c", 0, 0, 0.3561], ["Au", "9d", 0.5, 0, 0.5], ["Au", "18f", 0.3409, 0, 0], ["Au", "18h", 0.1627, 0.8373, 0.5029], ["Sn", "6c", 0, 0, 0.1025]], "relaxed_in": "r²SCAN", "starting_structure": "a calculated one from the Alexandria database"}, "ground_state": {"method": "r²SCAN", "program": "dft", "energy_above_hull_meV_per_atom": 35, "magnetic_order": "none"}, "notes_on_the_results": {"notes": ["By Löwdin's projections in the DFT code, Au1's d orbitals hold 9.72 electrons, and dxy + dx²−y² − (dxz + dyz)/2 − dz² is 0.00, with z along the axis of Vzz; Au2's d orbitals hold 9.77 electrons, and dxy + dx²−y² − (dxz + dyz)/2 − dz² is +0.04, with z along the axis of Vzz; Au3's d orbitals hold 9.72 electrons, and dxy + dx²−y² − (dxz + dyz)/2 − dz² is +0.02, with z along the axis of Vzz. These counts move charge from anions to cations, so they compare only between sites with like neighbours, and to about 0.03 electron. A positive imbalance makes Vzz more positive, but uneven p orbitals, which aren't counted, often outweigh it.", "The gradient at Au1, Au2 and Au3 is less sure than the known error says. Those of linear gold(I) were 11 to 38% too small, and those of square-planar gold(III) up to 1.9 mm/s off, most of all where the measured one is near zero.", "At Ca and Sn, a coarser mesh of k-points may change the gradient by up to a quarter, or by 0.04 × 10²¹ V/m² where it is small."]}, "run_times": {"this_property": ["r²SCAN single point with electric field gradients (19 atoms, 9×9×9 k-mesh): 2.5 min on 16 vCPUs (Intel Xeon).", "r²SCAN single point with electric field gradients on a coarser k-mesh as a check (19 atoms, 256 k-points): 90 s on 4 vCPUs (Intel Xeon).", "r²SCAN single point (19 atoms, 256 k-points): 40 s on 16 vCPUs (Intel Xeon).", "Together these used 57 vCPU-minutes."]}}